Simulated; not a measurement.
{"formula": "K3In2RhO6", "space_group": "C2/m", "property": "refractive index and optical absorption", "method": {"name": "r²SCAN by independent particles, moved to HSE06's gap, without excitons, local fields, phonons or spin–orbit coupling", "program": "dft", "known_error": "In our tests on 54 crystals with direct gaps over 1.2 eV, it missed the refractive index measured below the gap by 3% on average, while Abbe numbers were about a quarter too high, and absorption near the edge was often only half the measured."}, "notes": ["If this gap lies between the filled and the empty d levels of Rh, excitations within that shell can absorb light far below it.", "The onsets share the error of HSE06's gap. In our tests on 13 compounds of Ru, Rh or Os without moments, to which it gave under 2.3 eV, HSE06's gap was always wider than the measured one, by 0.35 eV on average.", "The remaining notes are on the crystal's structure and ground state.", "The gap of an oxide of Zn, Cd, In or tetravalent Sn in r²SCAN is often half the real one."], "values": {"refractive_index_at_long_wavelengths": 2.0, "electronic_permittivity": 4.0, "refractive_index_at_589_nm": 2.05, "refractive_index_at_589_nm_by_polarisation": {"perpendicular to the ab plane": 1.94, "along a": 2.11, "along b": 2.11}, "birefringence_at_long_wavelengths": 0.144, "birefringence_at_589_nm": 0.169, "abbe_number": 24, "onset_of_direct_absorption_at_1_per_μm_eV": 3.77, "onset_above_band_gap_eV": 0.44, "onset_of_direct_absorption_at_10_per_μm_eV": 5.38, "direct_absorption_at_589_nm_per_μm": 0, "efficiency_of_an_ideal_solar_cell_0.5_μm_thick_by_direct_absorption_percent": 0.4}, "structure": {"cell": {"a": 5.66, "b": 9.802, "c": 6.278, "beta": 107.47}, "sites": [["K", "2a", 0, 0, 0], ["K", "4g", 0, 0.3356, 0], ["In", "4h", 0, 0.1668, 0.5], ["Rh", "2d", 0, 0.5, 0.5], ["O", "4i", 0.241, 0, 0.6808], ["O", "8j", 0.22, 0.3404, 0.6814]], "relaxed_in": "r²SCAN", "starting_structure": "a calculated one from the Alexandria database"}, "ground_state": {"method": "r²SCAN", "program": "dft", "energy_above_hull_meV_per_atom": 13, "magnetic_order": "none"}, "notes_on_the_results": {"notes": ["Every transition is moved up by 1.23 eV, which makes the least direct gap 3.52 eV, as in HSE06. The band gap in HSE06 is 3.33 eV, and without phonons nothing is absorbed between the two.", "The transition across r²SCAN's least direct gap, at Γ, is forbidden or nearly so: its Kane energy 2|p|²/m is under 0.01 eV. The first transition at that point whose mean Kane energy is 1 eV or more lies 1.74 eV higher.", "The polarisations' onsets lie close together: their spread, from where one reaches 1 per μm to where all do, is 0.07 eV.", "Up to 11 eV, the mean ε₂, smoothed by 0.1 eV, has peaks of 0.80 at 4.1 eV, 6.0 at 5.8 eV and 8.1 at 6.8 eV."]}, "run_times": {"this_property": ["HSE06 single point with band energies (12 atoms, 63 k-points, bands at 10 k-points): 26 s on 16 vCPUs (Intel Xeon).", "r²SCAN single point with independent-particle optics (12 atoms, 100 k-points, 95 bands, k·p interpolation between the k-points): 74 s on 4 vCPUs (Intel Xeon).", "r²SCAN single point with independent-particle optics (12 atoms, 100 k-points, 1 k-point for the optics, 23 empty bands): 22 s on 4 vCPUs (Intel Xeon).", "Together these used 13 vCPU-minutes."]}}